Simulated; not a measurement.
{"formula": "CoNi", "space_group": "C2/m", "property": "magnetocrystalline anisotropy and orbital moments", "method": {"name": "r²SCAN with spin–orbit coupling, in the projected form, by second variation, summed by tetrahedra, without the spins' canting", "program": "dft", "known_error": "On 20 ferromagnetic metals in our tests, given their measured structures and orders, it had the measured easy direction for 16 and the anisotropy constant within a factor of two for 10, but another order can reverse its sign. r²SCAN has no unique form for spins that can tilt. On 60 random magnets with small cells, in the DFT code but with smearing, older PAW data and coarser k-meshes, the spin–orbit part in its multicollinear form, which we trust less, differed from the projected form's by a median of 21%, and had the other sign for 6."}, "notes": ["The anisotropy field is 2K/M, the magnetic hardness is √(K/μ₀M²), and the bound on the energy product is for a coercivity as large as that field.", "The anisotropy is for 0 K, and includes the dipolar energy. We haven't tested the orbital moments against measurements.", "The remaining notes are on the crystal's structure and ground state.", "r²SCAN puts the magnetic metals Cr, Fe and Co too low in energy beside many of their compounds, so one that has been made can seem unstable, most of all where that element is among its competing phases.", "r²SCAN can give a metal moments that are too large, or that the real one lacks, and can choose the wrong order."], "values": {"anisotropy_constant_MJ_per_m3": 1.12, "anisotropy_energy_meV_per_magnetic_atom": 0.074, "easy_axis": "[1 0 −0.87]", "hard_axis": "b", "direction_is_clear_of_the_k_point_error": true, "anisotropy_field_T": 2.0, "magnetic_hardness_parameter": 0.83, "bound_on_the_energy_product_kJ_per_m3": 402, "spin_magnetisation_T": 1.42, "orbital_moments_μB": {"spins along [1 0 −0.87]": {"Co": 0.083, "Ni": 0.045}, "spins along [0.35 0 1]": {"Co": 0.077, "Ni": 0.046}}}, "measured": ["Measured on Co0.5Ni0.5 (alloy, Fm-3m): magnetic anisotropy constant -0.0108 MJ/m³ (293 K, K1; composition in %).", "Measured on NiCo (Fm-3m): saturation moment per atom 1.2 μB (extrapolated to 0 K and infinite field, magnetic induction).", "Measured on Co0.5Ni0.5 (alloy, fcc, Fm-3m): saturation moment per atom 1.173 μB (298 K)."], "structure": {"cell": {"a": 9.107, "b": 2.441, "c": 4.335, "beta": 118.25}, "sites": [["Co", "4i", 0.1239, 0, 0.2855], ["Ni", "4i", 0.3758, 0, 0.2137]], "relaxed_in": "r²SCAN", "starting_structure": "a calculated one from the Alexandria database"}, "ground_state": {"method": "r²SCAN", "program": "dft", "energy_above_hull_meV_per_atom": 34, "magnetic_order": "ferromagnetic"}, "notes_on_the_results": {"notes": ["Spin–orbit coupling is added to the collinear state by second variation. In r²SCAN the spin moments within atomic spheres are Co 1.99, Ni 0.81 μB. The magnetic atoms are taken to be those of Co and Ni.", "The easiest direction is [1 0 −0.87]. Spins along [0.35 0 1] cost 0.074 meV per magnetic atom more, and along b, the hardest, 0.083. The barrier between the first two is K = 1.12 MJ/m³, to within about 0.03 from the k-points and how they are summed.", "In meV per magnetic atom, the energy along [0.35 0 1] less that along [1 0 −0.87] is made of +0.078 from spin–orbit coupling in second variation with smearing, +0.002 from removing the smearing and −0.006 from the dipolar fields between the atoms (without a sample's shape). Half the change in each element's spin–orbit energy is Co +0.071, Ni +0.006. That splits what two elements cause together equally between them, and would add up to the first part if second order were exact.", "Orbital moments are means over a site's atoms, projected on orthogonalised (Löwdin) atomic orbitals, in second variation, and positive where parallel to the atom's spin.", "The dipolar part is summed over the spin density of the run without spin–orbit coupling. It leaves out each atom's field on itself, taking an atom to be all the points that lie nearest to it.", "In its projected form, r²SCAN sees the spin density only along the direction that is being tested, so a tilt of the spins away from that direction has no exchange field. Symmetry lets the spins cant when they lie along some of these directions. The projected form leaves out the energy of that canting, which can exceed the whole anisotropy, and reverse its sign.", "The finest k-mesh has 27,648 points. The directions' energies are summed on it by tetrahedra, which have no smearing but converge more slowly with the k-mesh. The density, the spin and orbital moments and the elements' shares have a Gaussian smearing of 0.1 eV. The PAW data and the cutoff, of 561 eV, are the defaults of the DFT code.", "The remaining notes are on the crystal's structure and ground state.", "The crystal lies 34 meV per atom above another structure of this formula, one from our own calculations in space group Pmma."]}, "run_times": {"this_property": ["r²SCAN single point (4 atoms, 1,024 k-points, spin-polarised): 44 s on 4 vCPUs (Intel Xeon).", "NumPy and SciPy, dipolar sum over the spin density: 2 s on 4 vCPUs (Intel Xeon).", "r²SCAN single point with force-theorem magnetic anisotropy, continued from the converged state, 2 runs (4 atoms, 1,024 k-points, spin-polarised): 7.0 min (8,192-point k-mesh for the non-self-consistent bands) and 15 min (27,648-point k-mesh for the non-self-consistent bands) on 4 vCPUs (Intel Xeon).", "Together these used 92 vCPU-minutes."]}}